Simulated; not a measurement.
{"material": "amorphous SiO₂/largely crystalline HfO₂ with an oxide layer of 75% Ga and 25% Al", "family": "dipole layers between amorphous silica and largely crystalline hafnia", "design": {"dopant": "Al", "codopant": "Ga", "share": 75}, "added_cations_1e14_per_cm2": {"Al": 1.81, "Ga": 5.44}, "method": "Learned potentials made this structure. NEP89 quenched the two films, and PET-MAD relaxed them, and then, with every mass set to 25 u, melted the middle of the stack at 5000 K, held it at 3200 K for 4.5 ps, cooled it to 1400 K in 9 ps and then to 100 K, and relaxed it. r²SCAN at 500 eV (PAW, Γ point, dipole correction) then relaxed it for up to 12 steps, towards 0.12 eV/Å. Atoms tagged 0 stayed where the potentials put them, and those tagged 2 moved as one body. The undoped stacks' and crystalline oxides' values were calculated beforehand in the DFT code, with the same PAW files. A threshold shift is the vacuum step of a blank, which is the same stack with a layer of HfO₂, less this stack's.", "check_against_measurements": "This method missed its check: for six elements, differences between mean shifts were 0.32 V off, where 0.25 was allowed and predicting no change gives 0.44. That supports a large change's direction, and not its size. The other quantities are unchecked. Measured with Al alone, in other stacks: +40 mV for each 10¹⁴/cm² (Suarez-Segovia et al., IEEE Electron Device Letters), and +0.12 V for 0.56 nm of its oxide (Zheng et al., IEEE Transactions on Electron Devices, 2022). No measured shift was compared for Ga.", "limits": "There is no silicon channel, gate metal or fixed charge, and the layer was put at the interface by hand. The potentials have no explicit long-range electrostatics. PET-MAD's energies favour large dipoles more than r²SCAN's do, so it probably exaggerates differences between layers. The slab's free faces can set its gap. The melt's height is fixed by an assumed volume for each oxide, which the added thickness mostly repeats.", "note": "This is one small glass. Its step scatters from glass to glass by 0.6 to 1.2 V, depending on the layer, so only the mean of many is a prediction. A state's shares are as the DFT code divides it among the atoms, and another division would give other shares.", "zero_of_the_shifts": "The blank only adds HfO₂ to HfO₂, which should shift nothing, yet its vacuum step lies 0.26 ± 0.05 V from that of the stack with no layer, for an unknown cause. So the zero of these shifts is unsure by about that much, and those from the blank were mostly more negative than the measured ones.", "threshold_shift_of_all_cells_V": {"mean": 0.098, "standard_error": 0.073, "cells": 128, "mean_from_the_stack_with_no_layer": 0.363}, "r2SCAN": {"vacuum_step_hafnia_less_silica_eV": -1.732, "slab_gap_eV": 4.092, "highest_filled_state_shares": {"Si": 0.0, "O": 0.94, "Hf": 0.04, "Ga": 0.01, "Al": 0.01}, "lowest_empty_state_shares": {"Si": 0.0, "O": 0.51, "Hf": 0.25, "Ga": 0.23, "Al": 0.01}, "threshold_shift_V": -0.063, "largest_force_left_eV_per_angstrom": 0.446, "dopants": {"Al": {"effective_coordination_number": 4.4, "oxygen_bond_angstrom": 1.795, "share_of_its_oxygens_on_Si": 0.14, "share_of_its_oxygens_on_Hf": 0.57}, "Ga": {"effective_coordination_number": 4.36, "oxygen_bond_angstrom": 1.911, "share_of_its_oxygens_on_Si": 0.13, "share_of_its_oxygens_on_Hf": 0.78}}, "Si_O_Si_bridges": 46, "oxygens_on_one_Si": 4, "O_O_bonds": 0}, "structure_from_the_learned_potentials": {"cell_angstrom": [10.5, 10.5, 28.0], "elements": "Si O O Si O O Si O O O O O O O O O O O Si Si O Si O O O O Si Si O O Si O O Si Si O Si O Si Si O O O O Si Si O O O O O O O Si Si O O O Si Si Si O O Si O O O Si O O O Si O O O O Hf O O O O Hf O O O O Hf O O O O O O Hf O Hf O O Hf O O O O Hf Hf Hf Hf Hf O Hf Hf Hf Hf O Hf Hf Hf O Hf O O O O Hf O Hf O O O O O O O O O O Hf O O Hf O Hf O O O Ga O O O Ga O Ga Ga O O O Ga O Al O O Al O Ga", "tags": "00100110100011011001000010011011101100100111100001101101110010010111010111121121111211222212122221221222112121112122112211122111221212221122211211111111111111111111", "positions_angstrom": [[9.808, 4.388, 5.796], [6.827, 3.411, 7.59], [10.067, 6.348, 11.566], [0.954, 9.727, 6.243], [6.502, 7.398, 5.247], [4.742, 6.706, 9.795], [2.956, 4.474, 8.942], [2.878, 5.903, 8.152], [8.752, 7.546, 9.558], [0.759, 0.532, 5.258], [5.803, 4.938, 5.799], [9.678, 7.114, 7.251], [5.075, 5.482, 12.155], [5.044, 9.726, 9.838], [9.866, 4.404, 7.41], [3.088, 8.441, 8.851], [8.607, 1.769, 11.646], [4.779, 7.23, 7.084], [6.358, 0.833, 6.231], [8.753, 0.283, 10.995], [8.28, 4.0, 5.402], [10.03, 7.358, 5.688], [0.396, 3.266, 5.303], [7.738, 0.859, 7.13], [6.095, 4.062, 10.16], [0.888, 8.255, 5.562], [6.811, 3.658, 5.993], [10.226, 7.124, 10.144], [2.711, 9.741, 11.148], [4.859, 0.7, 6.947], [0.088, 4.552, 8.837], [2.897, 7.166, 11.659], [6.809, 3.418, 12.704], [3.263, 0.778, 7.382], [5.795, 3.191, 8.846], [3.129, 4.785, 10.539], [3.914, 7.117, 8.427], [10.159, 9.804, 7.265], [5.898, 0.465, 10.429], [6.037, 6.415, 6.442], [4.265, 3.652, 8.408], [9.382, 3.999, 12.729], [5.989, 1.652, 9.321], [1.512, 3.752, 8.784], [3.96, 6.065, 11.085], [0.844, 1.93, 6.108], [7.196, 6.24, 7.601], [6.655, 10.052, 5.25], [10.175, 5.834, 5.121], [5.194, 1.075, 11.731], [0.472, 6.098, 9.162], [2.39, 1.992, 6.671], [0.702, 8.347, 10.468], [3.452, 9.775, 9.698], [7.415, 8.677, 5.644], [9.511, 9.845, 12.075], [9.585, 4.186, 10.078], [3.1, 0.695, 8.989], [9.21, 0.554, 7.777], [8.287, 7.394, 8.019], [8.319, 2.758, 12.893], [6.299, 2.237, 5.386], [8.869, 8.301, 5.0], [1.856, 8.429, 11.582], [10.222, 1.77, 7.308], [7.673, 5.531, 11.498], [7.258, 10.213, 10.81], [6.375, 4.587, 11.65], [7.6, 8.695, 7.287], [9.247, 0.446, 9.423], [2.43, 9.941, 6.911], [9.203, 4.984, 11.472], [7.784, 3.318, 17.912], [4.565, 8.863, 17.508], [6.283, 5.645, 19.113], [6.234, 9.113, 22.989], [4.38, 5.689, 15.426], [2.677, 0.371, 19.339], [2.736, 9.116, 22.991], [8.455, 5.985, 17.2], [8.483, 0.703, 17.19], [9.796, 9.471, 17.579], [3.642, 0.946, 17.039], [4.481, 6.71, 20.986], [9.707, 5.612, 19.421], [3.089, 6.7, 14.433], [4.479, 2.712, 22.562], [9.732, 6.674, 22.947], [0.983, 9.435, 21.177], [2.733, 3.861, 23.0], [4.052, 1.807, 14.179], [6.23, 1.42, 22.933], [4.841, 3.453, 18.068], [2.733, 0.05, 21.457], [0.975, 1.464, 20.977], [6.235, 0.051, 21.46], [4.479, 1.46, 20.977], [9.689, 8.108, 19.078], [9.734, 0.054, 21.463], [9.734, 9.118, 22.995], [2.454, 2.874, 18.604], [4.484, 9.433, 21.171], [7.983, 1.464, 20.981], [4.484, 7.966, 22.567], [0.83, 1.702, 18.857], [9.65, 4.329, 17.857], [0.98, 2.712, 22.567], [2.831, 2.103, 15.582], [6.228, 3.861, 22.99], [1.001, 6.876, 18.879], [7.921, 7.114, 18.954], [7.525, 7.004, 15.68], [7.986, 7.967, 22.568], [1.0, 5.305, 17.561], [6.231, 5.301, 21.466], [2.731, 5.302, 21.473], [4.564, 7.275, 18.919], [6.356, 5.129, 15.907], [0.983, 7.968, 22.572], [9.731, 1.422, 22.938], [6.314, 8.19, 19.322], [2.7, 8.131, 19.141], [6.298, 0.796, 18.795], [9.733, 5.304, 21.474], [7.986, 6.712, 20.985], [9.943, 1.384, 15.556], [9.713, 0.251, 19.317], [7.851, 8.535, 17.125], [7.984, 4.186, 21.18], [7.987, 9.435, 21.175], [2.753, 5.604, 19.416], [2.733, 6.673, 22.944], [0.88, 0.348, 17.308], [2.729, 1.419, 22.928], [0.982, 4.188, 21.185], [6.236, 6.671, 22.938], [2.586, 9.538, 17.644], [4.024, 6.107, 17.297], [4.478, 4.184, 21.175], [7.981, 2.715, 22.567], [9.73, 3.863, 22.999], [4.287, 1.718, 18.778], [9.773, 2.885, 19.345], [0.979, 6.715, 20.99], [3.161, 4.049, 15.945], [8.204, 1.723, 18.944], [4.274, 9.203, 13.667], [5.598, 7.483, 15.361], [0.072, 2.752, 16.953], [4.57, 0.411, 13.232], [5.979, 10.305, 15.626], [6.342, 4.408, 17.674], [2.807, 4.566, 17.838], [8.706, 7.562, 14.249], [1.285, 8.603, 13.124], [0.946, 8.271, 17.329], [9.747, 8.964, 13.664], [1.167, 1.654, 14.686], [2.732, 8.356, 14.168], [8.57, 2.091, 14.323], [2.912, 9.231, 15.657], [4.77, 9.062, 15.642], [9.876, 9.862, 15.283], [6.796, 10.3, 17.204]]}, "structure_after_r2SCAN": {"cell_angstrom": [10.5, 10.5, 28.0], "elements": "Si O O Si O O Si O O O O O O O O O O O Si Si O Si O O O O Si Si O O Si O O Si Si O Si O Si Si O O O O Si Si O O O O O O O Si Si O O O Si Si Si O O Si O O O Si O O O Si O O O O Hf O O O O Hf O O O O Hf O O O O O O Hf O Hf O O Hf O O O O Hf Hf Hf Hf Hf O Hf Hf Hf Hf O Hf Hf Hf O Hf O O O O Hf O Hf O O O O O O O O O O Hf O O Hf O Hf O O O Ga O O O Ga O Ga Ga O O O Ga O Al O O Al O Ga", "tags": "00100110100011011001000010011011101100100111100001101101110010010111010111121121111211222212122221221222112121112122112211122111221212221122211211111111111111111111", "positions_angstrom": [[9.808, 4.388, 5.796], [6.827, 3.411, 7.59], [10.107, 6.366, 11.541], [0.954, 9.727, 6.243], [6.502, 7.398, 5.247], [4.766, 6.703, 9.769], [2.964, 4.476, 8.953], [2.878, 5.903, 8.152], [8.742, 7.532, 9.555], [0.759, 0.532, 5.258], [5.803, 4.938, 5.799], [9.678, 7.114, 7.251], [5.092, 5.561, 12.141], [5.044, 9.789, 10.002], [9.866, 4.404, 7.41], [3.162, 8.484, 8.85], [8.535, 1.84, 11.561], [4.779, 7.23, 7.084], [6.358, 0.833, 6.231], [8.802, 0.355, 10.942], [8.28, 4.0, 5.402], [10.03, 7.358, 5.688], [0.396, 3.266, 5.303], [7.738, 0.859, 7.13], [6.099, 4.115, 10.142], [0.888, 8.255, 5.562], [6.811, 3.658, 5.993], [10.226, 7.126, 10.106], [2.639, 9.813, 11.096], [4.859, 0.7, 6.947], [0.099, 4.556, 8.826], [2.89, 7.235, 11.557], [6.81, 3.525, 12.698], [3.263, 0.778, 7.382], [5.798, 3.195, 8.858], [3.149, 4.809, 10.545], [3.914, 7.117, 8.427], [10.159, 9.804, 7.265], [5.991, 0.489, 10.524], [6.037, 6.415, 6.442], [4.265, 3.652, 8.408], [9.388, 4.027, 12.69], [5.975, 1.674, 9.388], [1.52, 3.754, 8.796], [3.964, 6.111, 11.065], [0.844, 1.93, 6.108], [7.196, 6.24, 7.601], [6.655, 10.052, 5.25], [10.175, 5.834, 5.121], [5.564, 1.096, 11.928], [0.485, 6.103, 9.135], [2.39, 1.992, 6.671], [0.671, 8.378, 10.38], [3.483, 9.822, 9.719], [7.415, 8.677, 5.644], [9.626, 10.0, 12.024], [9.586, 4.211, 10.06], [3.135, 0.726, 8.982], [9.21, 0.554, 7.777], [8.287, 7.394, 8.019], [8.292, 2.81, 12.826], [6.299, 2.237, 5.386], [8.869, 8.301, 5.0], [1.826, 8.481, 11.479], [10.222, 1.77, 7.308], [7.694, 5.591, 11.45], [7.365, 10.178, 10.691], [6.387, 4.662, 11.618], [7.6, 8.695, 7.287], [9.326, 0.52, 9.4], [2.43, 9.941, 6.911], [9.216, 5.022, 11.442], [7.841, 3.54, 17.734], [4.702, 9.168, 17.299], [6.325, 5.863, 18.882], [6.278, 9.376, 22.768], [4.459, 5.847, 15.201], [2.709, 0.624, 19.12], [2.78, 9.378, 22.769], [8.511, 6.182, 16.994], [8.467, 0.888, 16.984], [9.805, 9.68, 17.382], [3.644, 1.174, 16.813], [4.524, 6.973, 20.765], [9.753, 5.848, 19.2], [3.194, 6.86, 14.21], [4.523, 2.975, 22.341], [9.776, 6.937, 22.726], [1.026, 9.697, 20.956], [2.776, 4.123, 22.779], [4.243, 2.073, 14.125], [6.274, 1.682, 22.712], [4.882, 3.672, 17.838], [2.777, 0.312, 21.236], [1.019, 1.727, 20.756], [6.278, 0.313, 21.239], [4.522, 1.722, 20.756], [9.7, 8.336, 18.873], [9.778, 0.317, 21.242], [9.778, 9.38, 22.774], [2.503, 3.131, 18.421], [4.527, 9.695, 20.95], [8.027, 1.726, 20.76], [4.528, 8.229, 22.346], [0.88, 1.946, 18.639], [9.714, 4.548, 17.65], [1.024, 2.975, 22.346], [2.866, 2.349, 15.358], [6.271, 4.124, 22.769], [1.048, 7.111, 18.663], [7.958, 7.329, 18.742], [7.583, 7.158, 15.478], [8.029, 8.229, 22.347], [1.052, 5.533, 17.364], [6.275, 5.563, 21.245], [2.775, 5.564, 21.252], [4.622, 7.504, 18.702], [6.434, 5.289, 15.686], [1.027, 8.231, 22.351], [9.774, 1.684, 22.717], [6.366, 8.412, 19.124], [2.776, 8.375, 18.903], [6.294, 1.024, 18.555], [9.776, 5.567, 21.252], [8.03, 6.975, 20.764], [10.062, 1.532, 15.378], [9.746, 0.504, 19.096], [7.837, 8.744, 16.89], [8.027, 4.449, 20.959], [8.031, 9.698, 20.954], [2.818, 5.862, 19.19], [2.777, 6.936, 22.722], [0.9, 0.562, 17.099], [2.772, 1.682, 22.707], [1.026, 4.45, 20.964], [6.28, 6.933, 22.717], [2.621, 9.776, 17.43], [4.11, 6.341, 17.071], [4.522, 4.446, 20.954], [8.025, 2.977, 22.346], [9.774, 4.126, 22.778], [4.321, 1.946, 18.556], [9.845, 3.125, 19.137], [1.022, 6.978, 20.768], [3.176, 4.291, 15.748], [8.264, 1.935, 18.711], [4.336, 9.403, 13.585], [5.67, 7.652, 15.188], [0.132, 2.962, 16.73], [5.064, 0.596, 13.564], [5.97, 10.517, 15.29], [6.395, 4.604, 17.456], [2.872, 4.81, 17.623], [8.796, 7.681, 14.081], [1.294, 8.655, 13.034], [0.97, 8.503, 17.159], [9.868, 9.068, 13.565], [1.232, 1.791, 14.432], [2.821, 8.515, 13.972], [8.557, 2.12, 14.238], [2.928, 9.298, 15.516], [4.788, 9.178, 15.445], [9.932, 9.996, 15.164], [6.757, 10.5, 16.973]]}, "run_times": ["melt and quench of 2 cells with the learned potential PET-MAD, 64 runs (164 atoms): 2,758 to 4,999 s each on 4 vCPUs (AMD EPYC, Intel Xeon).", "r²SCAN relaxation, 128 runs (164 atoms): 114 to 558 s each on 16 vCPUs (AMD EPYC, Intel Xeon).", "HSE06 single point, 4 runs (164 atoms): 427 to 525 s each on 16 vCPUs (AMD EPYC)."]}